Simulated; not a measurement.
{"formula": "Sm3Ir4Sn13", "space_group": "Pm-3n", "property": "Mössbauer parameters", "of": {"nucleus": "119Sn"}, "method": {"name": "r²SCAN", "program": "our DFT code", "known_error": "In our tests its isomer shifts missed 27 measured ones by 0.12 mm/s on average, and its splittings were typically a quarter off, and too large for tin(II)."}, "notes": ["The parameters are for atoms at rest. Velocities are for the γ ray of 23.87 keV. The splitting has the sign of eQVzz, for the excited level's tabulated quadrupole moment Q of −132 mb (Stone, IAEA, INDC(NDS)-0833, 2021). A site's number counts its element's sites in the structure's order.", "The isomer shift is against CaSnO₃ or SnO₂, from the density at the nucleus by a straight line that is fitted to the measured shifts of 27 sites. How well it ranks similar crystals hasn't been tested. Any hyperfine field from the 4f moments of Sm is left out.", "Spin–orbit coupling is left out, which can move the gradients at and beside Ir and Sn. In our tests it moved some heavy elements' by next to nothing, and Bi's in Bi₂Se₃ by over half.", "The remaining notes are on the crystal's structure and ground state.", "Sm is calculated as trivalent, with its 4f electrons held in the core, so their moment and levels are left out. Its PAW file is pslibrary's, regenerated with an added f projector that was set by agreement with VASP.", "The ground state's values with spin–orbit coupling are our DFT code's without it, plus the changes that VASP finds in r²SCAN, since our DFT code can't add it with our PAW files that hold 4f electrons in the core."], "values": {"sites": {"Sn1": {"isomer_shift_mm_per_s": 2.62, "quadrupole_splitting_mm_per_s": 0}, "Sn2": {"isomer_shift_mm_per_s": 2.0, "quadrupole_splitting_mm_per_s": -1.9, "Vzz_1e21_V_per_m2": 21.4, "asymmetry": 0.67, "Vzz_axis": "at 90° to its shortest bond (to Ir)"}}, "mean_isomer_shift_mm_per_s": 2.05}, "structure": {"cell": {"a": 9.728}, "sites": [["Sm", "6c", 0.25, 0, 0.5], ["Ir", "8e", 0.25, 0.25, 0.25], ["Sn", "2a", 0, 0, 0], ["Sn", "24k", 0, 0.1519, 0.3071]], "relaxed_in": "r²SCAN", "starting_structure": "a calculated one from the Materials Project"}, "ground_state": {"method": "r²SCAN", "program": "our DFT code", "energy_above_hull_meV_per_atom": 0, "magnetic_order_without_4f_moments": "none"}, "notes_on_the_results": {"notes": ["By Löwdin's projections, Sn1's valence shell holds 1.63 s and 2.44 p electrons; Sn2's valence shell holds 1.44 s and 2.64 p electrons, of which the p orbital along the axis of Vzz holds 0.74 electrons, and the two across it 0.95 each on average. These counts move charge from anions to cations, so they compare only between sites with like neighbours, and to about 0.03 electron. In our tests such counts followed large changes of a gradient, but not always those of about 10%. In a few test crystals an s electron was worth about +3.6 mm/s of shift, and a p electron −0.4."]}, "run_times": {"this_property": ["Our DFT code, r²SCAN single point with electric field gradients, 2 runs (40 atoms): 20 s (108 k-points) and 22 s (54 k-points) on 16 vCPUs (Intel Xeon).", "Our DFT code, r²SCAN single point (40 atoms, 5×5×5 k-mesh): 33 s on 16 vCPUs (Intel Xeon).", "Together these used 20 vCPU-minutes."]}}